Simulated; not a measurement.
{"formula": "Mg2PH", "space_group": "R-3m", "property": "refractive index and optical absorption", "method": {"name": "r²SCAN by independent particles, moved to HSE06's gap, without excitons, local fields, phonons or spin–orbit coupling", "program": "dft", "known_error": "In our tests on 54 crystals with direct gaps over 1.2 eV, it missed the refractive index measured below the gap by 3% on average, while Abbe numbers were about a quarter too high, and absorption near the edge was often only half the measured."}, "notes": ["The onsets share the error of HSE06's gap. In our tests on 150 semiconductors to which it gave 1 to 4 eV, HSE06 missed the measured gap by 0.3 eV on average, and was up to about 1 eV too narrow in ionic ones.", "Coordinates of k are in the reciprocal axes of the conventional cell.", "The remaining notes are on the crystal's structure and ground state.", "The gap in r²SCAN is typically 20 to 30% too narrow, by our tests."], "values": {"refractive_index_at_long_wavelengths": 2.19, "electronic_permittivity": 4.79, "refractive_index_at_589_nm": 2.32, "refractive_index_at_589_nm_by_polarisation": {"across c": 2.4, "along c": 2.14}, "birefringence_at_long_wavelengths": 0.209, "birefringence_at_589_nm": 0.266, "abbe_number": 13, "onset_of_direct_absorption_at_1_per_μm_eV": 3.62, "onset_above_band_gap_eV": 0.94, "onset_of_direct_absorption_at_10_per_μm_eV": 4.02, "direct_absorption_at_589_nm_per_μm": 0, "efficiency_of_an_ideal_solar_cell_0.5_μm_thick_by_direct_absorption_percent": 0.6}, "structure": {"cell": {"a": 4.006, "c": 17.608}, "sites": [["Mg", "6c", 0, 0, 0.3979], ["P", "3a", 0, 0, 0], ["H", "3b", 0, 0, 0.5]], "relaxed_in": "r²SCAN", "starting_structure": "a calculated one from the Alexandria database"}, "ground_state": {"method": "r²SCAN", "program": "dft", "energy_above_hull_meV_per_atom": 66, "magnetic_order": "none"}, "notes_on_the_results": {"notes": ["Every transition is moved up by 0.45 eV, which makes the least direct gap 3.58 eV, as in HSE06. The band gap in HSE06 is 2.68 eV, and without phonons nothing is absorbed between the two.", "The transition across r²SCAN's least direct gap, at the zone-boundary point k = (0.5, 0, 0.5), is allowed: its Kane energy 2|p|²/m is 1.14 eV, as a mean over polarisations (1.3 across c and 0.90 along c).", "The polarisations' onsets lie close together: their spread, from where one reaches 1 per μm to where all do, is 0.01 eV.", "Up to 11 eV, the mean ε₂, smoothed by 0.1 eV, has peaks of 11 at 5.2 eV and 12 at 6.2 eV.", "Sunlight (AM1.5G) offers 4.2 mA/cm² above the band gap of 2.68 eV, of which a film 500 nm thick on a mirror, with no reflection at its front, absorbs 0.3 by direct transitions. With only the radiative loss of a perfect absorber with that gap, a film's efficiency would be 0.6%. With so indirect a gap a real film also absorbs with a phonon's help, as silicon does, and could be far more efficient."]}, "run_times": {"this_property": ["HSE06 single point with band energies (4 atoms, 108 k-points, bands at 2 k-points): 8 s on 16 vCPUs (Intel Xeon).", "r²SCAN single point with independent-particle optics (4 atoms, 196 k-points, 30 bands, k·p interpolation between the k-points): 31 s on 4 vCPUs (Intel Xeon).", "r²SCAN single point with independent-particle optics (4 atoms, 196 k-points, 1 k-point for the optics, 9 empty bands): 6 s on 4 vCPUs (Intel Xeon).", "Together these used 4.6 vCPU-minutes."]}}